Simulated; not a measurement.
{"formula": "Ag6TcBr12", "space_group": "R-3", "property": "altermagnetism and spin splitting", "method": {"name": "r²SCAN+rVV10", "program": "dft", "known_error": "Its classing of a given order agreed with a second analysis for all 137 antiferromagnets in our tests, so it is as sure as the calculated order and structure."}, "notes": ["These values belong to the calculated collinear order, which may well not be the real one, and another order would have others.", "In the calculated order, spins are opposed in all of the Tc–Tc pairs at 8.01 Å and in none at 10.76 Å. The real crystal's pattern can be another.", "The remaining notes are on the crystal's structure and ground state.", "Without a U, r²SCAN+rVV10 can turn an insulating oxide or halide with moments into a metal.", "r²SCAN+rVV10 can give a metal moments that are too large, or that the real one lacks, and can choose the wrong order."], "caution": "The crystal's structure or ground state is in some doubt; see the notes after the results.", "structure": {"cell": {"a": 11.862, "c": 12.451}, "sites": [["Ag", "18f", 0.0222, 0.2607, 0.6293], ["Tc", "3a", 0, 0, 0], ["Br", "18f", 0.0113, 0.1994, 0.3808], ["Br", "18f", 0.0184, 0.1793, 0.8816]], "relaxed_in": "r²SCAN+rVV10", "starting_structure": "a calculated one from the Alexandria database"}, "values": {"is_altermagnet": false, "largest_spin_moment_within_a_sphere_μB": 2.02}, "ground_state": {"method": "r²SCAN+rVV10", "program": "dft", "energy_above_hull_meV_per_atom": 26, "magnetic_order": "antiferromagnetic"}, "notes_on_the_results": {"notes": ["It isn't an altermagnet, since a translation takes one spin's atoms to the other's, which makes the two spins' bands the same at every k-point. None of the orders that were searched is one.", "The remaining notes are on the crystal's structure and ground state.", "The crystal's relaxation moved far from the starting structure.", "The crystal's strongest bonds, judged by their lengths, formed layers before its relaxation, and now form a three-dimensional network.", "The ground state's Fermi level lies about 0.2 eV below a gap of about 0.8 eV, with 4 holes between them for every 38 atoms."]}}